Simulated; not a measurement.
{"formula": "LaRh2P2", "space_group": "P4/nmm", "property": "electron–phonon coupling and superconductivity", "method": {"name": "Harmonic phonons and their coupling to the electrons by linear response in r²SCAN, without spin–orbit coupling, and then the isotropic Eliashberg equations, with an assumed μ* of 0.13, the conventional value (arXiv:cond-mat/9604124), which we take at the phonons' root mean square energy", "program": "dft", "known_error": "In our tests on 39 superconductors it gave 0.3 to 5.5 times the measured transition temperature, and typically 1.3 times, on 20 its λ was typically 1.5 times the value inferred from experiment, and a few metals that hardly superconduct, or don't, got transitions of up to 12 K."}, "notes": ["The mesh of phonons stands for a supercell 12 Å wide. The electrons' smearing of 0.4 eV, with which the phonons were calculated, can hide a weak charge-density wave. For the sums over the Fermi surface, the phonons and their coupling were interpolated onto a much denser mesh.", "Our own script gets the gap at 0 K, which is Δ and not 2Δ, from the isotropic transition by Mitrović's fit, the coherence length from that gap, and the penetration depth from λ and the plasma energy, as means over directions for a crystal without defects."], "structure": {"origin_choice": 2, "cell": {"a": 4.201, "c": 9.608}, "sites": [["La", "2c", 0.25, 0.25, 0.2581], ["Rh", "2a", 0.75, 0.25, 0], ["Rh", "2c", 0.25, 0.25, 0.6093], ["P", "2b", 0.75, 0.25, 0.5], ["P", "2c", 0.25, 0.25, 0.8632]], "relaxed_in": "r²SCAN", "starting_structure": "a calculated one from the Materials Project"}, "values": {"electron_phonon_coupling_lambda": 0.48, "lambda_by_the_element_that_moves": {"La": 0.1, "Rh": 0.19, "P": 0.19}, "three_lowest_branches_share_of_lambda_percent": 15, "most_strongly_coupled_share_of_the_zone_that_gives_half_of_lambda_percent": 42, "superconducting_temperature_K": 1.2, "superconducting_temperature_at_other_mu_star_K": {"0.10": 2.2, "0.16": 0.59}, "superconducting_temperature_anisotropic_K": 1.5, "superconducting_temperature_by_mcmillans_formula_K": 1.4, "superconducting_temperature_by_allen_and_dynes_formula_K": 1.4, "superconducting_gap_meV": 0.18, "gap_spread_percent": 70, "london_penetration_depth_nm": 73, "coherence_length_nm": 290, "sommerfeld_coefficient_with_phonon_enhancement_mJ_per_K2_per_mol_of_formula_units": 8.7, "states_of_both_spins_at_fermi_level_per_eV_per_atom": 0.5, "plasma_energy_eV": 3.3, "root_mean_square_fermi_speed_1e6_m_per_s": 0.38, "coupling_weighted_logarithmic_mean_phonon_energy_meV": 20, "coupling_weighted_root_mean_square_phonon_energy_meV": 24, "lambda_times_mean_square_phonon_energy_meV2": 280, "phonon_energy_below_which_half_of_lambda_lies_meV": 18, "highest_phonon_energy_meV": 48}, "ground_state": {"method": "r²SCAN", "program": "dft", "energy_above_hull_meV_per_atom": 2, "magnetic_order": "none"}, "notes_on_the_results": {"notes": ["The anisotropic transition temperature is from equations that let the gap vary over the Fermi surface, and follow the density of states away from the Fermi level. At a quarter of that temperature, the middle 90% of the states at the Fermi level have gaps of 0.12 to 0.27 meV, a spread of 70% of their mean.", "With an eighth of the points on the mesh for the Fermi surface, λ comes out within 1%, and the transition within 0.1 K. The full mesh's density of states is within 3% of the converged one. The phonons' own mesh wasn't refined. At q = (0, 0, 0.5), q = (0.5, 0, 0.5) and q = (0.5, 0.5, 0.5) in the reciprocal axes of the cell that is given, where a distortion would double the primitive cell, the phonons are merely interpolated, so an instability there could be missed."]}, "run_times": {"this_property": ["r²SCAN single point, 2 runs (10 atoms): 8 s (64 k-points) and 17 s (576 k-points) on 4 vCPUs (AMD EPYC).", "r²SCAN relaxation (10 atoms, 256 k-points, 3 steps): 7 s on 16 vCPUs (AMD EPYC).", "r²SCAN DFPT electron–phonon coupling with its ground state, Boltzmann resistivity and Eliashberg equations (10 atoms, 216 k-points, 8-point q-mesh, 4,096-point fine k- and q-mesh): 24 min on 60 vCPUs (Intel Xeon).", "Together these used 24 vCPU-hours."]}}